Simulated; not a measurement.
{"formula": "CuP2O6", "space_group": "C2/c", "property": "band gap and magnetic moments under pressure", "method": {"name": "r²SCAN, from cells of slightly less and more volume with the shape and atoms relaxed, at 0 K", "program": "dft", "known_error": "In our tests of r²SCAN on nine mostly stiff crystals without moments, the gap's dE/d ln V was on average 1.0 eV from the measured one and its dE/dP 7 meV per GPa, though a soft crystal's error per GPa can be many times that, and those tests say nothing of a magnet's slopes."}, "notes": ["The remaining notes are on the crystal's structure and ground state.", "r²SCAN can choose the wrong magnetic order, or give one to a crystal that really has none."], "caution": "The crystal's structure or ground state is in some doubt; see the notes after the results.", "values": {"gap_slope_with_pressure_meV_per_GPa": -66.3, "gap_slope_with_log_volume_eV": 3.18, "least_direct_gap_slope_with_log_volume_eV": 3.18, "log_moment_slope_with_log_volume": 0.04, "hydrostatic_bulk_modulus_GPa": 48.0}, "structure": {"cell": {"a": 12.777, "b": 8.054, "c": 9.526, "beta": 118.61}, "sites": [["Cu", "4c", 0.25, 0.25, 0], ["Cu", "4e", 0, 0.5544, 0.25], ["P", "8f", 0.0113, 0.2432, 0.4769], ["P", "8f", 0.1865, 0.0052, 0.1959], ["O", "8f", 0.0364, 0.2674, 0.9078], ["O", "8f", 0.0451, 0.3882, 0.4127], ["O", "8f", 0.0823, 0.1329, 0.1685], ["O", "8f", 0.125, 0.1245, 0.5528], ["O", "8f", 0.2196, 0.4078, 0.8284], ["O", "8f", 0.2263, 0.0705, 0.8542]], "relaxed_in": "r²SCAN", "starting_structure": "a measured one from the Crystallography Open Database"}, "ground_state": {"method": "r²SCAN", "program": "dft", "energy_above_hull_meV_per_atom": 0, "band_gap_eV": 1.7, "magnetic_order": "antiferromagnetic", "kind_of_order_is_decided_in_this_method": false}, "notes_on_the_results": {"notes": ["With 2% less and more volume (steps of 0.02 in ln V), and the shape and atoms relaxed, in the same magnetic order, the pressure changes by +1.04 and −0.88 GPa, which is a bulk modulus of 48.0 GPa. Each 1% of volume changes a by 0.77%, b by 0.08% and c by 0.21%, and the angles too.", "The r²SCAN gap changes by −66 meV when squeezed and by +62 meV when stretched, so dE/d ln V is 3.18 eV and dE/dP is −66.3 meV per GPa.", "The gap stays direct, so the least direct gap has nearly the same slope.", "The integral of the spin density's size, which is 0.12 μB per atom, changes by −0.09% when squeezed and by +0.08% when stretched, so d ln m/d ln V is 0.04.", "The remaining notes are on the crystal's structure and ground state.", "The magnetic order is undecided, since the lowest states are too close to rank with confidence.", "The gap depends on the order: in r²SCAN and on the same k-points, another state, with a net moment of 0.5 μB per formula unit, has a gap that is 0.06 eV narrower.", "Without a U, the gap in r²SCAN of a compound with moments on an open d shell can be several times too narrow."]}, "run_times": {"this_property": ["r²SCAN relaxation in a fixed cell, 7 runs (36 atoms, 100 k-points, spin-polarised): from 3.6 min (4 steps) to 6.2 min (7 steps) on 16 vCPUs (AMD EPYC), summing to 35 min.", "r²SCAN single point with band energies, 3 runs (36 atoms, 100 k-points, spin-polarised): from 1.9 min (bands at 56 k-points) to 2.4 min (bands at 83 k-points) on 16 vCPUs (AMD EPYC), summing to 6.3 min.", "Together these used 11 vCPU-hours."]}}